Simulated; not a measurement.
{"formula": "NbVRhPt", "space_group": "Pmmm", "property": "magnetic ground state among collinear orders", "method": {"name": "r²SCAN", "program": "dft", "known_error": "On metals of V to Ni other than oxides and halides in our tests, it told rightly whether a magnet has a net moment or is an antiferromagnet in 82 of 96, made strong magnets' net moments 14% too large on average, and gave moments to 13 of 22 that have no magnetic order. Its competing phases and elements may have used any of our builds. Put on one zero, their energies agreed within 0.13 meV per atom in nine of ten, but about one magnetic run in fifty ended in another state."}, "notes": ["The moments are spins alone, and a site's is that within a sphere whose radius is about 0.4 of its atom's shortest bond.", "The values with spin–orbit coupling rest on a further run, with no atom moved and the spins started along c. All the others leave it out.", "Plain r²SCAN's moments in the antiferromagnetic metals that we tested were about right where the measured ones are large, but 1 to 2 μB too high where those are about 2 μB or less. Plain r²SCAN also gives moments, small or large, to many metals that have no magnetic order."], "caution": "Some of these results are doubtful; see the notes after them.", "values": {"magnetic_order": "antiferromagnetic", "kind_of_order_is_decided_in_this_method": true, "net_moment_μB_per_formula_unit": 0.0, "site_moments_μB": {"V": [1.31, -1.31], "Pt": [0.03, -0.03, 0.0]}, "with_spin_orbit": {"sizes_of_spin_moments_μB": {"V": 1.35}}, "without_it_on_the_same_k_points": {"sizes_of_spin_moments_μB": {"V": 1.36}}, "list_of_orders": [{"order": "the ground state's order (spins opposed in none of the V–V pairs at 3.86 Å, half at 3.90 Å and all at 3.95 Å)", "energy_meV_per_magnetic_atom": -34}, {"order": "spins opposed in none of the V–V pairs at 3.86 Å, all at 3.90 Å and all at 3.95 Å", "energy_meV_per_magnetic_atom": -30}, {"order": "spins opposed in none of the V–V pairs at 3.86 Å, none at 3.90 Å and all at 3.95 Å", "energy_meV_per_magnetic_atom": -23}, {"order": "spins opposed in all of the V–V pairs at 3.86 Å, all at 3.90 Å and none at 3.95 Å", "energy_meV_per_magnetic_atom": -23}, {"order": "parallel spins (0.5 μB on V)", "energy_meV_per_magnetic_atom": 0}]}, "structure": {"cell": {"a": 3.875, "b": 3.893, "c": 3.962}, "sites": [["Nb", "1a", 0, 0, 0], ["V", "1d", 0.5, 0, 0.5], ["Rh", "1f", 0.5, 0.5, 0], ["Pt", "1g", 0, 0.5, 0.5]], "relaxed_in": "r²SCAN", "starting_structure": "a calculated one from the Alexandria database"}, "ground_state": {"method": "r²SCAN", "program": "dft", "energy_above_hull_meV_per_atom": 21}, "notes_on_the_results": {"notes": ["By their coarse meshes of k-points, the list's energies can be several meV off.", "Spins are parallel out to 3.88 Å, and opposed in half of the V–V pairs at 3.89 Å and in all at 3.96 Å. The spins form (012) layers 1.8 Å apart, two up and two down.", "This is the lowest state found from 11 collinear starts. The list's distances and energies, per V, are from rougher runs with fewer k-points, on the structure relaxed from parallel spins. With the two compared states relaxed and with the full k-points, this state lies 39 meV per V below parallel spins. The list leaves out further states, from −19.0 up."]}}